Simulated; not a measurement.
{"formula": "Bi2ScRhO6", "space_group": "P2_1/c", "property": "refractive index and optical absorption", "method": {"name": "r²SCAN with spin–orbit coupling, by independent particles, with the shift that would give HSE06's gap without the coupling, and without excitons, local fields or phonons", "program": "dft", "known_error": "In our tests it missed 15 measured gaps of compounds of Tl, Pb or Bi by 0.4 eV on average, mostly too low, and eight refractive indices were 4% too high."}, "notes": ["Each transition is smeared by 0.1 eV, which limits how well an onset is placed.", "If this gap lies between the filled and the empty d levels of Rh, excitations within that shell can absorb light far below it.", "The onsets share the error of HSE06's gap. In our tests on 13 compounds of Ru, Rh or Os without moments, to which it gave under 2.3 eV, HSE06's gap was always wider than the measured one, by 0.35 eV on average.", "The remaining notes are on the crystal's structure and ground state.", "In our tests on compounds of Rh, Ir, Pd, Pt or Au with oxygen or a halogen, the gap in r²SCAN was typically 30 to 50% narrower than HSE06's, which may itself be too wide.", "With spin–orbit coupling a gap in r²SCAN is usually too narrow, so it needn't be nearer the real one than the gap without."], "structure": {"cell": {"a": 5.473, "b": 5.806, "c": 9.546, "beta": 124.01}, "sites": [["Bi", "4e", 0.2578, 0.0514, 0.7464], ["Sc", "2a", 0, 0, 0], ["Rh", "2d", 0.5, 0, 0.5], ["O", "4e", 0.1436, 0.0325, 0.2549], ["O", "4e", 0.2288, 0.6881, 0.0447], ["O", "4e", 0.3661, 0.1963, 0.0508]], "relaxed_in": "r²SCAN", "starting_structure": "a calculated one from the Alexandria database"}, "values": {"refractive_index_at_long_wavelengths": 2.59, "electronic_permittivity": 6.73, "refractive_index_at_589_nm": 2.76, "refractive_index_at_589_nm_by_polarisation": {"along c": 2.73, "along b": 2.74, "perpendicular to the bc plane": 2.8}, "birefringence_at_long_wavelengths": 0.045, "birefringence_at_589_nm": 0.068, "abbe_number": 11, "onset_of_direct_absorption_at_1_per_μm_eV": 2.97, "onset_above_band_gap_eV": 0.4, "onset_of_direct_absorption_at_10_per_μm_eV": 3.14, "direct_absorption_at_589_nm_per_μm": 0, "efficiency_of_an_ideal_solar_cell_0.5_μm_thick_by_direct_absorption_percent": 4.3}, "ground_state": {"method": "r²SCAN", "program": "dft", "energy_above_hull_meV_per_atom": 35, "magnetic_order": "none"}, "notes_on_the_results": {"notes": ["Every transition is moved up by 1.22 eV, which without the coupling would make the least direct gap 3.16 eV, as in HSE06. The coupling narrows r²SCAN's least direct gap by 0.24 eV, to 1.71 eV, which the shift makes 2.92 eV. It narrows r²SCAN's band gap by 0.22 eV, and the same change turns the 2.78 eV in HSE06 into 2.56 eV.", "Some polarisation reaches 1 per μm at 2.93 eV, and at 3.02 eV all of them do, a spread of 0.09 eV. The first polarisation lies at 54° from a and the last at 15° from c, 85° apart.", "Up to 10 eV, the mean ε₂, smoothed by 0.1 eV, has peaks of 3.8 at 4.1 eV and 11 at 6.0 eV.", "Sunlight (AM1.5G) offers 5.5 mA/cm² above the band gap of 2.56 eV, of which a film 500 nm thick on a mirror, with no reflection at its front, absorbs 2.1 by direct transitions. With only the radiative loss of a perfect absorber with that gap, a film's efficiency would be 4.3%. With so indirect a gap a real film also absorbs with a phonon's help, as silicon does, and could be far more efficient.", "Without the coupling, by the same functional and shift, absorption would reach 1 per μm at 3.23 eV, which is 0.45 eV above its band gap of 2.78 eV; the spread between polarisations would be 0.10 eV; the index at 589 nm would be 2.64; the Abbe number would be 15.9; a film's efficiency would be 2.3%."]}, "run_times": {"this_property": ["r²SCAN single point (20 atoms, 36 k-points): 7 s on 4 vCPUs (AMD EPYC).", "HSE06 single point with band energies (20 atoms, 36 k-points, bands at 8 k-points): 27 s on 16 vCPUs (AMD EPYC).", "r²SCAN+SOC single point with band energies (20 atoms, 36 k-points, with a search for the band edges over many further k-points): 17 s on 16 vCPUs (AMD EPYC).", "r²SCAN+SOC single point with independent-particle optics (20 atoms, 54 k-points, 1,458-point k-mesh for the optics, 342 bands): 17 min on 16 vCPUs (AMD EPYC).", "r²SCAN single point with independent-particle optics (20 atoms, 54 k-points, 1,458-point k-mesh for the optics, 171 bands): 85 s on 16 vCPUs (AMD EPYC).", "r²SCAN single point with independent-particle optics (20 atoms, 72 k-points, 36-point k-mesh for the optics, 171 bands, k·p interpolation between the k-points): 90 s on 4 vCPUs (AMD EPYC).", "Together these used 5.1 vCPU-hours."]}}